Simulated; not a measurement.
{"series": "Dopants on 5.56% of the O sites of β-Ga₂O₃ (3.2×10²¹ cm⁻³)", "what_changes": "the dopant", "about": "These values are gathered from the members' own records, and the series may have further members that aren't given here. A pair of members is compared in the methods that have both. The methods disagree on it if two put it in opposite orders, each by more than any stated margin, and it's otherwise too close to tell if one is within that margin. Signs are counted likewise. A percentage is null where the mean size is within the margin. Agreement between methods doesn't show that they're right.", "quantities": [{"quantity": "free electrons for each dopant, with holes negative", "methods_and_checks": ["Plane-wave PAW calculations in VASP 6.6.1 (our patched build) of ordered supercells with the undoped lattice, on r²SCAN's structures (with rVV10 in a layered host), with no spin–orbit coupling. Our own script unfolds their bands onto the host's."], "members": [{"member": "H", "note": "It takes the site O 4i, beside 3 Ga (1 of them tetrahedral). Another site or form lies close, and the other methods might prefer it. In HSE06, r²SCAN, TASK and LAK its carriers are neither clearly free nor clearly bound."}, {"member": "F", "note": "It takes the site O 4i, beside 3 Ga (1 of them tetrahedral). Another site or form lies close, and the other methods might prefer it.", "HSE06": 1.0, "r²SCAN": 1.0, "TASK": 1.0, "LAK": 1.0}, {"member": "S", "note": "It takes the site O 4i, beside 3 Ga (1 of them tetrahedral). In HSE06, r²SCAN, TASK and LAK a band edge isn't well defined.", "HSE06": 0.0, "r²SCAN": 0.0, "TASK": 0.0, "LAK": 0.0}, {"member": "Cl", "note": "It takes the site O 4i, beside 3 Ga (1 of them tetrahedral).", "HSE06": 1.0, "r²SCAN": 1.0, "TASK": 1.0, "LAK": 1.0}, {"member": "Se", "note": "It takes the site O 4i, beside 3 Ga (1 of them tetrahedral). In HSE06, r²SCAN, TASK and LAK a band edge isn't well defined.", "HSE06": 0.0, "r²SCAN": 0.0, "TASK": 0.0, "LAK": 0.0}, {"member": "Br", "note": "It takes the site O 4i, beside 3 Ga (1 of them tetrahedral). In TASK it mixes so much with the band that its mass is rough.", "HSE06": 1.0, "r²SCAN": 1.0, "TASK": 1.0, "LAK": 1.0}, {"member": "I", "note": "It takes the site O 4i, beside 3 Ga (1 of them tetrahedral). In HSE06, r²SCAN, TASK and LAK a band edge isn't well defined. In HSE06, r²SCAN, TASK and LAK it mixes so much with the band that its mass is rough.", "HSE06": 1.0, "r²SCAN": 1.0, "TASK": 1.0, "LAK": 1.0}], "agreement": {"margin": 0.15, "all methods": {"on_each_member's_sign": {"agree": 4, "disagree": 0, "too_close_to_tell": 2}, "on_each_pair's_order": {"agree": 8, "disagree": 0, "too_close_to_tell": 7}}, "r²SCAN against HSE06": {"on_each_member's_sign": {"agree": 4, "disagree": 0, "too_close_to_tell": 2}, "on_each_pair's_order": {"agree": 8, "disagree": 0, "too_close_to_tell": 7}, "mean_difference": 0.0, "mean_absolute_difference_as_percent_of_the_mean_size": 0.0, "mean_absolute_difference_in_changes_between_members_as_percent_of_their_mean_size": 0.0}, "TASK against HSE06": {"on_each_member's_sign": {"agree": 4, "disagree": 0, "too_close_to_tell": 2}, "on_each_pair's_order": {"agree": 8, "disagree": 0, "too_close_to_tell": 7}, "mean_difference": 0.0, "mean_absolute_difference_as_percent_of_the_mean_size": 0.0, "mean_absolute_difference_in_changes_between_members_as_percent_of_their_mean_size": 0.0}, "LAK against HSE06": {"on_each_member's_sign": {"agree": 4, "disagree": 0, "too_close_to_tell": 2}, "on_each_pair's_order": {"agree": 8, "disagree": 0, "too_close_to_tell": 7}, "mean_difference": 0.0, "mean_absolute_difference_as_percent_of_the_mean_size": 0.0, "mean_absolute_difference_in_changes_between_members_as_percent_of_their_mean_size": 0.0}}}, {"quantity": "the gap between the cell's own filled and empty bands, at the undoped lattice, in eV", "methods_and_checks": ["Plane-wave PAW calculations in VASP 6.6.1 (our patched build) of ordered supercells with the undoped lattice, on r²SCAN's structures (with rVV10 in a layered host), with no spin–orbit coupling. Our own script unfolds their bands onto the host's. It's over the k-points that were run, and counts the dopant's own bands. It's negative where they overlap, and isn't given where the carriers are clearly free or a band is partly filled. "], "members": [{"member": "H", "note": "It takes the site O 4i, beside 3 Ga (1 of them tetrahedral). Another site or form lies close, and the other methods might prefer it. In HSE06, r²SCAN, TASK and LAK its carriers are neither clearly free nor clearly bound."}, {"member": "F", "note": "It takes the site O 4i, beside 3 Ga (1 of them tetrahedral). Another site or form lies close, and the other methods might prefer it."}, {"member": "S", "note": "It takes the site O 4i, beside 3 Ga (1 of them tetrahedral). In HSE06, r²SCAN, TASK and LAK a band edge isn't well defined.", "HSE06": 3.418, "r²SCAN": 2.492, "TASK": 3.503, "LAK": 2.842}, {"member": "Cl", "note": "It takes the site O 4i, beside 3 Ga (1 of them tetrahedral)."}, {"member": "Se", "note": "It takes the site O 4i, beside 3 Ga (1 of them tetrahedral). In HSE06, r²SCAN, TASK and LAK a band edge isn't well defined.", "HSE06": 2.838, "r²SCAN": 1.988, "TASK": 2.955, "LAK": 2.315}, {"member": "Br", "note": "It takes the site O 4i, beside 3 Ga (1 of them tetrahedral). In TASK it mixes so much with the band that its mass is rough."}, {"member": "I", "note": "It takes the site O 4i, beside 3 Ga (1 of them tetrahedral). In HSE06, r²SCAN, TASK and LAK a band edge isn't well defined. In HSE06, r²SCAN, TASK and LAK it mixes so much with the band that its mass is rough."}], "agreement": {"margin": 0.01, "all methods": {"on_each_member's_sign": {"agree": 2, "disagree": 0}, "on_each_pair's_order": {"agree": 1, "disagree": 0}}, "r²SCAN against HSE06": {"on_each_member's_sign": {"agree": 2, "disagree": 0}, "on_each_pair's_order": {"agree": 1, "disagree": 0}, "mean_difference": -0.888, "mean_absolute_difference_as_percent_of_the_mean_size": 28.4, "mean_absolute_difference_in_changes_between_members_as_percent_of_their_mean_size": 13.1}, "TASK against HSE06": {"on_each_member's_sign": {"agree": 2, "disagree": 0}, "on_each_pair's_order": {"agree": 1, "disagree": 0}, "mean_difference": 0.101, "mean_absolute_difference_as_percent_of_the_mean_size": 3.2, "mean_absolute_difference_in_changes_between_members_as_percent_of_their_mean_size": 5.5}, "LAK against HSE06": {"on_each_member's_sign": {"agree": 2, "disagree": 0}, "on_each_pair's_order": {"agree": 1, "disagree": 0}, "mean_difference": -0.55, "mean_absolute_difference_as_percent_of_the_mean_size": 17.6, "mean_absolute_difference_in_changes_between_members_as_percent_of_their_mean_size": 9.1}}}, {"quantity": "the change in the gap between the host's band edges, at the undoped lattice, in eV", "methods_and_checks": ["Plane-wave PAW calculations in VASP 6.6.1 (our patched build) of ordered supercells with the undoped lattice, on r²SCAN's structures (with rVV10 in a layered host), with no spin–orbit coupling. Our own script unfolds their bands onto the host's. None of these functionals has the carriers' dynamical screening, which narrows a real doped crystal's gap, and only the hybrid has part of their exchange. The gap's narrowing by carriers missed our check: for Si in β-Ga₂O₃ and Zn in GaAs, HSE06 gave only about 12% of that inferred from measurements, and the meta-GGAs about 5%. For 11 isovalent dopants in tetrahedral hosts and In₂O₃, HSE06's change of gap, with the lattice free, always had the measured sign, and a median error of 0.02 eV, or 18% (15 to 34% in the meta-GGAs). It missed our check on the differences between one host's dopants. The array's shape matters. For 147 dopants in two shapes of cell, scaled to one concentration, r²SCAN's change of gap differed by a median of 0.012 eV (28% of it), and for one in ten by over 0.04 eV, or more than its own size. The edges are the host's own, at a point 0.70 Å⁻¹ from Γ and at Γ, and each is the mean of any states that the dopant splits, at one k-point of the cell. Its own states, a split-off one or another valley may lie further into the gap."], "members": [{"member": "H", "note": "It takes the site O 4i, beside 3 Ga (1 of them tetrahedral). Another site or form lies close, and the other methods might prefer it. In HSE06, r²SCAN, TASK and LAK its carriers are neither clearly free nor clearly bound.", "HSE06": 0.366, "r²SCAN": 0.512, "TASK": 0.448, "LAK": 0.505}, {"member": "F", "note": "It takes the site O 4i, beside 3 Ga (1 of them tetrahedral). Another site or form lies close, and the other methods might prefer it.", "HSE06": -0.415, "r²SCAN": -0.161, "TASK": -0.213, "LAK": -0.164}, {"member": "S", "note": "It takes the site O 4i, beside 3 Ga (1 of them tetrahedral). In HSE06, r²SCAN, TASK and LAK a band edge isn't well defined."}, {"member": "Cl", "note": "It takes the site O 4i, beside 3 Ga (1 of them tetrahedral).", "HSE06": -0.301, "r²SCAN": -0.024, "TASK": -0.118, "LAK": 0.009}, {"member": "Se", "note": "It takes the site O 4i, beside 3 Ga (1 of them tetrahedral). In HSE06, r²SCAN, TASK and LAK a band edge isn't well defined."}, {"member": "Br", "note": "It takes the site O 4i, beside 3 Ga (1 of them tetrahedral). In TASK it mixes so much with the band that its mass is rough.", "HSE06": -0.669, "r²SCAN": -0.287, "TASK": -0.422, "LAK": -0.233}, {"member": "I", "note": "It takes the site O 4i, beside 3 Ga (1 of them tetrahedral). In HSE06, r²SCAN, TASK and LAK a band edge isn't well defined. In HSE06, r²SCAN, TASK and LAK it mixes so much with the band that its mass is rough."}], "agreement": {"margin": 0.01, "all methods": {"on_each_member's_sign": {"agree": 3, "disagree": 0, "too_close_to_tell": 1}, "on_each_pair's_order": {"agree": 6, "disagree": 0}}, "r²SCAN against HSE06": {"on_each_member's_sign": {"agree": 4, "disagree": 0}, "on_each_pair's_order": {"agree": 6, "disagree": 0}, "mean_difference": 0.265, "mean_absolute_difference_as_percent_of_the_mean_size": 60.5, "mean_absolute_difference_in_changes_between_members_as_percent_of_their_mean_size": 22.7}, "TASK against HSE06": {"on_each_member's_sign": {"agree": 4, "disagree": 0}, "on_each_pair's_order": {"agree": 6, "disagree": 0}, "mean_difference": 0.179, "mean_absolute_difference_as_percent_of_the_mean_size": 40.8, "mean_absolute_difference_in_changes_between_members_as_percent_of_their_mean_size": 16.0}, "LAK against HSE06": {"on_each_member's_sign": {"agree": 3, "disagree": 0, "too_close_to_tell": 1}, "on_each_pair's_order": {"agree": 6, "disagree": 0}, "mean_difference": 0.284, "mean_absolute_difference_as_percent_of_the_mean_size": 64.9, "mean_absolute_difference_in_changes_between_members_as_percent_of_their_mean_size": 29.5}}}, {"quantity": "the change in the gap once the lattice is free, in eV", "methods_and_checks": ["Plane-wave PAW calculations in VASP 6.6.1 (our patched build) of ordered supercells with the undoped lattice, on r²SCAN's structures (with rVV10 in a layered host), with no spin–orbit coupling. Our own script unfolds their bands onto the host's. None of these functionals has the carriers' dynamical screening, which narrows a real doped crystal's gap, and only the hybrid has part of their exchange. The gap's narrowing by carriers missed our check: for Si in β-Ga₂O₃ and Zn in GaAs, HSE06 gave only about 12% of that inferred from measurements, and the meta-GGAs about 5%. For 11 isovalent dopants in tetrahedral hosts and In₂O₃, HSE06's change of gap, with the lattice free, always had the measured sign, and a median error of 0.02 eV, or 18% (15 to 34% in the meta-GGAs). It missed our check on the differences between one host's dopants. The array's shape matters. For 147 dopants in two shapes of cell, scaled to one concentration, r²SCAN's change of gap differed by a median of 0.012 eV (28% of it), and for one in ten by over 0.04 eV, or more than its own size. The edges are the host's own, at a point 0.70 Å⁻¹ from Γ and at Γ, and each is the mean of any states that the dopant splits, at one k-point of the cell. Its own states, a split-off one or another valley may lie further into the gap. To that is added the undoped host's change of gap, in r²SCAN, under the strain that would free the doped cell."], "members": [{"member": "H", "note": "It takes the site O 4i, beside 3 Ga (1 of them tetrahedral). Another site or form lies close, and the other methods might prefer it. In HSE06, r²SCAN, TASK and LAK its carriers are neither clearly free nor clearly bound.", "HSE06": 0.255, "r²SCAN": 0.401, "TASK": 0.337, "LAK": 0.394}, {"member": "F", "note": "It takes the site O 4i, beside 3 Ga (1 of them tetrahedral). Another site or form lies close, and the other methods might prefer it.", "HSE06": -0.597, "r²SCAN": -0.344, "TASK": -0.395, "LAK": -0.346}, {"member": "S", "note": "It takes the site O 4i, beside 3 Ga (1 of them tetrahedral). In HSE06, r²SCAN, TASK and LAK a band edge isn't well defined."}, {"member": "Cl", "note": "It takes the site O 4i, beside 3 Ga (1 of them tetrahedral).", "HSE06": -0.716, "r²SCAN": -0.439, "TASK": -0.534, "LAK": -0.407}, {"member": "Se", "note": "It takes the site O 4i, beside 3 Ga (1 of them tetrahedral). In HSE06, r²SCAN, TASK and LAK a band edge isn't well defined."}, {"member": "Br", "note": "It takes the site O 4i, beside 3 Ga (1 of them tetrahedral). In TASK it mixes so much with the band that its mass is rough.", "HSE06": -1.171, "r²SCAN": -0.789, "TASK": -0.924, "LAK": -0.735}, {"member": "I", "note": "It takes the site O 4i, beside 3 Ga (1 of them tetrahedral). In HSE06, r²SCAN, TASK and LAK a band edge isn't well defined. In HSE06, r²SCAN, TASK and LAK it mixes so much with the band that its mass is rough."}], "agreement": {"margin": 0.01, "all methods": {"on_each_member's_sign": {"agree": 4, "disagree": 0}, "on_each_pair's_order": {"agree": 6, "disagree": 0}}, "r²SCAN against HSE06": {"on_each_member's_sign": {"agree": 4, "disagree": 0}, "on_each_pair's_order": {"agree": 6, "disagree": 0}, "mean_difference": 0.265, "mean_absolute_difference_as_percent_of_the_mean_size": 38.6, "mean_absolute_difference_in_changes_between_members_as_percent_of_their_mean_size": 16.6}, "TASK against HSE06": {"on_each_member's_sign": {"agree": 4, "disagree": 0}, "on_each_pair's_order": {"agree": 6, "disagree": 0}, "mean_difference": 0.178, "mean_absolute_difference_as_percent_of_the_mean_size": 26.0, "mean_absolute_difference_in_changes_between_members_as_percent_of_their_mean_size": 11.7}, "LAK against HSE06": {"on_each_member's_sign": {"agree": 4, "disagree": 0}, "on_each_pair's_order": {"agree": 6, "disagree": 0}, "mean_difference": 0.284, "mean_absolute_difference_as_percent_of_the_mean_size": 41.4, "mean_absolute_difference_in_changes_between_members_as_percent_of_their_mean_size": 21.6}}}, {"quantity": "the lattice's mean linear strain over the dopants' density, in Å³", "methods_and_checks": ["r²SCAN in VASP 6.6.1 (our patched build): the stress of an ordered supercell, relaxed at the undoped lattice, over the host's stiffness. Against measured lattices, for 17 dopants in Si, Ge, diamond, GaAs, GaSb and two oxides, the median error in the strain over the dopants' density was 0.25 Å³, or 9%, with every sign right, which passed our check. In those oxides, Nb's in SrTiO₃ was 1% too large, and Sn's in In₂O₃ 37% too small. It has no layered host."], "members": [{"member": "H", "note": "It takes the site O 4i, beside 3 Ga (1 of them tetrahedral). Another site or form lies close, and the other methods might prefer it. In HSE06, r²SCAN, TASK and LAK its carriers are neither clearly free nor clearly bound.", "r²SCAN": 1.43}, {"member": "F", "note": "It takes the site O 4i, beside 3 Ga (1 of them tetrahedral). Another site or form lies close, and the other methods might prefer it.", "r²SCAN": 2.4}, {"member": "S", "note": "It takes the site O 4i, beside 3 Ga (1 of them tetrahedral). In HSE06, r²SCAN, TASK and LAK a band edge isn't well defined.", "r²SCAN": 3.79}, {"member": "Cl", "note": "It takes the site O 4i, beside 3 Ga (1 of them tetrahedral).", "r²SCAN": 5.46}, {"member": "Se", "note": "It takes the site O 4i, beside 3 Ga (1 of them tetrahedral). In HSE06, r²SCAN, TASK and LAK a band edge isn't well defined.", "r²SCAN": 5.26}, {"member": "Br", "note": "It takes the site O 4i, beside 3 Ga (1 of them tetrahedral). In TASK it mixes so much with the band that its mass is rough.", "r²SCAN": 6.56}, {"member": "I", "note": "It takes the site O 4i, beside 3 Ga (1 of them tetrahedral). In HSE06, r²SCAN, TASK and LAK a band edge isn't well defined. In HSE06, r²SCAN, TASK and LAK it mixes so much with the band that its mass is rough.", "r²SCAN": 8.62}]}, {"quantity": "the scattering potential for electrons, in eV Å³", "methods_and_checks": ["Plane-wave PAW calculations in VASP 6.6.1 (our patched build) of ordered supercells with the undoped lattice, on r²SCAN's structures (with rVV10 in a layered host), with no spin–orbit coupling. Our own script unfolds their bands onto the host's. The array folds host states near the conduction edge onto each other, and the dopant's self-consistent potential mixes them. The scattering potential is the root-mean-square matrix element between those that first become nearly level, about 1.74 eV from the edge and 0.87 Å⁻¹ apart, times the cell's volume. Where a second band is nearly level at the same wavevector, the mean includes the element with it too, which may be zero by symmetry. In the Born approximation the rate of scattering between them goes as its square. It isn't a mobility, and says nothing of scattering between other states. It's left out where the dopant mixes them strongly with further levels. It hasn't been checked against measurements."], "members": [{"member": "H", "note": "It takes the site O 4i, beside 3 Ga (1 of them tetrahedral). Another site or form lies close, and the other methods might prefer it. In HSE06, r²SCAN, TASK and LAK its carriers are neither clearly free nor clearly bound.", "HSE06": 160.0, "r²SCAN": 150.0, "TASK": 150.0, "LAK": 150.0}, {"member": "F", "note": "It takes the site O 4i, beside 3 Ga (1 of them tetrahedral). Another site or form lies close, and the other methods might prefer it.", "HSE06": 51.0, "r²SCAN": 40.0, "TASK": 43.0, "LAK": 44.0}, {"member": "S", "note": "It takes the site O 4i, beside 3 Ga (1 of them tetrahedral). In HSE06, r²SCAN, TASK and LAK a band edge isn't well defined.", "HSE06": 12.0, "r²SCAN": 12.0, "TASK": 8.0, "LAK": 17.0}, {"member": "Cl", "note": "It takes the site O 4i, beside 3 Ga (1 of them tetrahedral).", "HSE06": 33.0, "r²SCAN": 25.0, "TASK": 33.0, "LAK": 27.0}, {"member": "Se", "note": "It takes the site O 4i, beside 3 Ga (1 of them tetrahedral). In HSE06, r²SCAN, TASK and LAK a band edge isn't well defined.", "HSE06": 14.0, "r²SCAN": 13.0, "TASK": 12.0, "LAK": 16.0}, {"member": "Br", "note": "It takes the site O 4i, beside 3 Ga (1 of them tetrahedral). In TASK it mixes so much with the band that its mass is rough.", "HSE06": 60.0, "r²SCAN": 47.0, "TASK": 61.0, "LAK": 49.0}, {"member": "I", "note": "It takes the site O 4i, beside 3 Ga (1 of them tetrahedral). In HSE06, r²SCAN, TASK and LAK a band edge isn't well defined. In HSE06, r²SCAN, TASK and LAK it mixes so much with the band that its mass is rough.", "HSE06": 86.0, "r²SCAN": 69.0, "TASK": 86.0, "LAK": 72.0}], "agreement": {"margin": 10.0, "all methods": {"on_each_member's_sign": {"agree": 6, "disagree": 0, "too_close_to_tell": 1}, "on_each_pair's_order": {"agree": 17, "disagree": 0, "too_close_to_tell": 4}}, "r²SCAN against HSE06": {"on_each_member's_sign": {"agree": 7, "disagree": 0}, "on_each_pair's_order": {"agree": 19, "disagree": 0, "too_close_to_tell": 2}, "mean_difference": -8.57, "mean_absolute_difference_as_percent_of_the_mean_size": 14.4, "mean_absolute_difference_in_changes_between_members_as_percent_of_their_mean_size": 12.7}, "TASK against HSE06": {"on_each_member's_sign": {"agree": 6, "disagree": 0, "too_close_to_tell": 1}, "on_each_pair's_order": {"agree": 18, "disagree": 0, "too_close_to_tell": 3}, "mean_difference": -3.29, "mean_absolute_difference_as_percent_of_the_mean_size": 6.0, "mean_absolute_difference_in_changes_between_members_as_percent_of_their_mean_size": 8.6}, "LAK against HSE06": {"on_each_member's_sign": {"agree": 7, "disagree": 0}, "on_each_pair's_order": {"agree": 18, "disagree": 0, "too_close_to_tell": 3}, "mean_difference": -5.86, "mean_absolute_difference_as_percent_of_the_mean_size": 13.2, "mean_absolute_difference_in_changes_between_members_as_percent_of_their_mean_size": 14.1}}}, {"quantity": "the Fermi level's depth into the conduction band, in eV", "methods_and_checks": ["Plane-wave PAW calculations in VASP 6.6.1 (our patched build) of ordered supercells with the undoped lattice, on r²SCAN's structures (with rVV10 in a layered host), with no spin–orbit coupling. Our own script unfolds their bands onto the host's. The rise of the absorption edge, or of the Fermi level over the valence edge, missed our check: for 10 donors in oxides and GaN, HSE06's was always above the measured one, by a median of 0.24 eV, or 82%, and the meta-GGAs' by 0.23 to 0.29 eV. It had the right order in 39 of the 41 pairs of one lab's samples that differ by over 0.05 eV. Between two shapes of cell, for 120 donors and acceptors in r²SCAN, the dopant's effect on the Fermi level differed by a median of 0.006 eV (2% of its depth), and for one in ten by over 0.04 eV (9%). Its effect on the mass differed by under 4% of the mass for nine in ten."], "members": [{"member": "F", "note": "It takes the site O 4i, beside 3 Ga (1 of them tetrahedral). Another site or form lies close, and the other methods might prefer it.", "HSE06": 1.969, "r²SCAN": 1.842, "TASK": 1.761, "LAK": 1.825}, {"member": "Cl", "note": "It takes the site O 4i, beside 3 Ga (1 of them tetrahedral).", "HSE06": 1.931, "r²SCAN": 1.803, "TASK": 1.705, "LAK": 1.779}, {"member": "Br", "note": "It takes the site O 4i, beside 3 Ga (1 of them tetrahedral). In TASK it mixes so much with the band that its mass is rough.", "HSE06": 1.877, "r²SCAN": 1.757, "TASK": 1.637, "LAK": 1.729}, {"member": "I", "note": "It takes the site O 4i, beside 3 Ga (1 of them tetrahedral). In HSE06, r²SCAN, TASK and LAK a band edge isn't well defined. In HSE06, r²SCAN, TASK and LAK it mixes so much with the band that its mass is rough.", "HSE06": 1.818, "r²SCAN": 1.702, "TASK": 1.581, "LAK": 1.675}], "agreement": {"margin": 0.03, "all methods": {"on_each_member's_sign": {"agree": 4, "disagree": 0}, "on_each_pair's_order": {"agree": 6, "disagree": 0}}, "r²SCAN against HSE06": {"on_each_member's_sign": {"agree": 4, "disagree": 0}, "on_each_pair's_order": {"agree": 6, "disagree": 0}, "mean_difference": -0.123, "mean_absolute_difference_as_percent_of_the_mean_size": 6.5, "mean_absolute_difference_in_changes_between_members_as_percent_of_their_mean_size": 8.5}, "TASK against HSE06": {"on_each_member's_sign": {"agree": 4, "disagree": 0}, "on_each_pair's_order": {"agree": 6, "disagree": 0}, "mean_difference": -0.228, "mean_absolute_difference_as_percent_of_the_mean_size": 12.0, "mean_absolute_difference_in_changes_between_members_as_percent_of_their_mean_size": 21.1}, "LAK against HSE06": {"on_each_member's_sign": {"agree": 4, "disagree": 0}, "on_each_pair's_order": {"agree": 6, "disagree": 0}, "mean_difference": -0.147, "mean_absolute_difference_as_percent_of_the_mean_size": 7.7, "mean_absolute_difference_in_changes_between_members_as_percent_of_their_mean_size": 6.1}}}, {"quantity": "the electrons' optical mass, in free electron masses", "methods_and_checks": ["Plane-wave PAW calculations in VASP 6.6.1 (our patched build) of ordered supercells with the undoped lattice, on r²SCAN's structures (with rVV10 in a layered host), with no spin–orbit coupling. Our own script unfolds their bands onto the host's. The masses missed our check against measured plasma energies: for 10 pairs of host and dopant, HSE06's median error was 32%, and the meta-GGAs' 19 to 34%. In HSE06, Mo in In₂O₃ got no mass, and counts as a miss. P in Ge was within 1%, Sn in In₂O₃ about 10% too light, C in GaAs 45% too heavy, and Nb in SrTiO₃ 65% too light. Two labs' masses for Al in ZnO themselves differ by a factor of 1.8. Between two shapes of cell, for 120 donors and acceptors in r²SCAN, the dopant's effect on the Fermi level differed by a median of 0.006 eV (2% of its depth), and for one in ten by over 0.04 eV (9%). Its effect on the mass differed by under 4% of the mass for nine in ten."], "members": [{"member": "F", "note": "It takes the site O 4i, beside 3 Ga (1 of them tetrahedral). Another site or form lies close, and the other methods might prefer it.", "HSE06": 0.542, "r²SCAN": 0.597, "TASK": 0.602, "LAK": 0.589}, {"member": "Cl", "note": "It takes the site O 4i, beside 3 Ga (1 of them tetrahedral).", "HSE06": 0.572, "r²SCAN": 0.632, "TASK": 0.646, "LAK": 0.626}, {"member": "Br", "note": "It takes the site O 4i, beside 3 Ga (1 of them tetrahedral). In TASK it mixes so much with the band that its mass is rough.", "HSE06": 0.591, "r²SCAN": 0.655, "TASK": 0.68, "LAK": 0.649}, {"member": "I", "note": "It takes the site O 4i, beside 3 Ga (1 of them tetrahedral). In HSE06, r²SCAN, TASK and LAK a band edge isn't well defined. In HSE06, r²SCAN, TASK and LAK it mixes so much with the band that its mass is rough.", "HSE06": 0.591, "r²SCAN": 0.659, "TASK": 0.683, "LAK": 0.651}], "agreement": {"margin": 0.05, "all methods": {"on_each_member's_sign": {"agree": 4, "disagree": 0}, "on_each_pair's_order": {"agree": 0, "disagree": 0, "too_close_to_tell": 6}}, "r²SCAN against HSE06": {"on_each_member's_sign": {"agree": 4, "disagree": 0}, "on_each_pair's_order": {"agree": 0, "disagree": 0, "too_close_to_tell": 6}, "mean_difference": 0.0618, "mean_absolute_difference_as_percent_of_the_mean_size": 10.8, "mean_absolute_difference_in_changes_between_members_as_percent_of_their_mean_size": null}, "TASK against HSE06": {"on_each_member's_sign": {"agree": 4, "disagree": 0}, "on_each_pair's_order": {"agree": 0, "disagree": 0, "too_close_to_tell": 6}, "mean_difference": 0.0788, "mean_absolute_difference_as_percent_of_the_mean_size": 13.7, "mean_absolute_difference_in_changes_between_members_as_percent_of_their_mean_size": null}, "LAK against HSE06": {"on_each_member's_sign": {"agree": 4, "disagree": 0}, "on_each_pair's_order": {"agree": 0, "disagree": 0, "too_close_to_tell": 6}, "mean_difference": 0.0548, "mean_absolute_difference_as_percent_of_the_mean_size": 9.5, "mean_absolute_difference_in_changes_between_members_as_percent_of_their_mean_size": null}}}, {"quantity": "the electrons' optical mass over that of the undoped host's rigid bands with as many, less one, in %", "methods_and_checks": ["Plane-wave PAW calculations in VASP 6.6.1 (our patched build) of ordered supercells with the undoped lattice, on r²SCAN's structures (with rVV10 in a layered host), with no spin–orbit coupling. Our own script unfolds their bands onto the host's. Between two shapes of cell, for 120 donors and acceptors in r²SCAN, the dopant's effect on the Fermi level differed by a median of 0.006 eV (2% of its depth), and for one in ten by over 0.04 eV (9%). Its effect on the mass differed by under 4% of the mass for nine in ten."], "members": [{"member": "F", "note": "It takes the site O 4i, beside 3 Ga (1 of them tetrahedral). Another site or form lies close, and the other methods might prefer it.", "HSE06": -4.0, "r²SCAN": 1.0, "TASK": 1.0, "LAK": 1.0}, {"member": "Cl", "note": "It takes the site O 4i, beside 3 Ga (1 of them tetrahedral).", "HSE06": 2.0, "r²SCAN": 7.0, "TASK": 8.0, "LAK": 7.0}, {"member": "Br", "note": "It takes the site O 4i, beside 3 Ga (1 of them tetrahedral). In TASK it mixes so much with the band that its mass is rough.", "HSE06": 5.0, "r²SCAN": 11.0, "TASK": 14.0, "LAK": 11.0}, {"member": "I", "note": "It takes the site O 4i, beside 3 Ga (1 of them tetrahedral). In HSE06, r²SCAN, TASK and LAK a band edge isn't well defined. In HSE06, r²SCAN, TASK and LAK it mixes so much with the band that its mass is rough.", "HSE06": 5.0, "r²SCAN": 11.0, "TASK": 15.0, "LAK": 11.0}], "agreement": {"margin": 8.0, "all methods": {"on_each_member's_sign": {"agree": 0, "disagree": 0, "too_close_to_tell": 4}, "on_each_pair's_order": {"agree": 2, "disagree": 0, "too_close_to_tell": 4}}, "r²SCAN against HSE06": {"on_each_member's_sign": {"agree": 0, "disagree": 0, "too_close_to_tell": 4}, "on_each_pair's_order": {"agree": 2, "disagree": 0, "too_close_to_tell": 4}, "mean_difference": 5.5, "mean_absolute_difference_as_percent_of_the_mean_size": null, "mean_absolute_difference_in_changes_between_members_as_percent_of_their_mean_size": null}, "TASK against HSE06": {"on_each_member's_sign": {"agree": 0, "disagree": 0, "too_close_to_tell": 4}, "on_each_pair's_order": {"agree": 2, "disagree": 0, "too_close_to_tell": 4}, "mean_difference": 7.5, "mean_absolute_difference_as_percent_of_the_mean_size": null, "mean_absolute_difference_in_changes_between_members_as_percent_of_their_mean_size": null}, "LAK against HSE06": {"on_each_member's_sign": {"agree": 0, "disagree": 0, "too_close_to_tell": 4}, "on_each_pair's_order": {"agree": 2, "disagree": 0, "too_close_to_tell": 4}, "mean_difference": 5.5, "mean_absolute_difference_as_percent_of_the_mean_size": null, "mean_absolute_difference_in_changes_between_members_as_percent_of_their_mean_size": null}}}, {"quantity": "the rise of the vertical absorption edge with electrons, at the undoped lattice, in eV", "methods_and_checks": ["Plane-wave PAW calculations in VASP 6.6.1 (our patched build) of ordered supercells with the undoped lattice, on r²SCAN's structures (with rVV10 in a layered host), with no spin–orbit coupling. Our own script unfolds their bands onto the host's. None of these functionals has the carriers' dynamical screening, which narrows a real doped crystal's gap, and only the hybrid has part of their exchange. The rise of the absorption edge, or of the Fermi level over the valence edge, missed our check: for 10 donors in oxides and GaN, HSE06's was always above the measured one, by a median of 0.24 eV, or 82%, and the meta-GGAs' by 0.23 to 0.29 eV. It had the right order in 39 of the 41 pairs of one lab's samples that differ by over 0.05 eV."], "members": [{"member": "F", "note": "It takes the site O 4i, beside 3 Ga (1 of them tetrahedral). Another site or form lies close, and the other methods might prefer it.", "HSE06": 1.576, "r²SCAN": 1.692, "TASK": 1.552, "LAK": 1.67}, {"member": "Cl", "note": "It takes the site O 4i, beside 3 Ga (1 of them tetrahedral).", "HSE06": 1.653, "r²SCAN": 1.791, "TASK": 1.591, "LAK": 1.797}, {"member": "Br", "note": "It takes the site O 4i, beside 3 Ga (1 of them tetrahedral). In TASK it mixes so much with the band that its mass is rough.", "HSE06": 1.23, "r²SCAN": 1.481, "TASK": 1.219, "LAK": 1.505}, {"member": "I", "note": "It takes the site O 4i, beside 3 Ga (1 of them tetrahedral). In HSE06, r²SCAN, TASK and LAK a band edge isn't well defined. In HSE06, r²SCAN, TASK and LAK it mixes so much with the band that its mass is rough."}], "agreement": {"margin": 0.03, "all methods": {"on_each_member's_sign": {"agree": 3, "disagree": 0}, "on_each_pair's_order": {"agree": 3, "disagree": 0}}, "r²SCAN against HSE06": {"on_each_member's_sign": {"agree": 3, "disagree": 0}, "on_each_pair's_order": {"agree": 3, "disagree": 0}, "mean_difference": 0.168, "mean_absolute_difference_as_percent_of_the_mean_size": 11.3, "mean_absolute_difference_in_changes_between_members_as_percent_of_their_mean_size": 31.9}, "TASK against HSE06": {"on_each_member's_sign": {"agree": 3, "disagree": 0}, "on_each_pair's_order": {"agree": 3, "disagree": 0}, "mean_difference": -0.0323, "mean_absolute_difference_as_percent_of_the_mean_size": 2.2, "mean_absolute_difference_in_changes_between_members_as_percent_of_their_mean_size": 12.1}, "LAK against HSE06": {"on_each_member's_sign": {"agree": 3, "disagree": 0}, "on_each_pair's_order": {"agree": 3, "disagree": 0}, "mean_difference": 0.171, "mean_absolute_difference_as_percent_of_the_mean_size": 11.5, "mean_absolute_difference_in_changes_between_members_as_percent_of_their_mean_size": 42.8}}}]}